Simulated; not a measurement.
{"material": "amorphous SiO₂/largely crystalline HfO₂ with an oxide layer of 75% Tl and 25% Al", "family": "dipole layers between amorphous silica and largely crystalline hafnia", "design": {"dopant": "Al", "codopant": "Tl", "share": 75}, "added_cations_1e14_per_cm2": {"Al": 1.81, "Tl": 5.44}, "method": "Learned potentials made this structure. NEP89 quenched the two films, and PET-MAD relaxed them, and then, with every mass set to 25 u, melted the middle of the stack at 5000 K, held it at 3200 K for 4.5 ps, cooled it to 1400 K in 9 ps and then to 100 K, and relaxed it. r²SCAN at 500 eV (PAW, Γ point, dipole correction) then relaxed it for up to 12 steps, towards 0.12 eV/Å. Atoms tagged 0 stayed where the potentials put them, and those tagged 2 moved as one body. The undoped stacks' and crystalline oxides' values were calculated beforehand in the DFT code, with the same PAW files. A threshold shift is the vacuum step of a blank, which is the same stack with a layer of HfO₂, less this stack's.", "check_against_measurements": "This method missed its check: for six elements, differences between mean shifts were 0.32 V off, where 0.25 was allowed and predicting no change gives 0.44. That supports a large change's direction, and not its size. The other quantities are unchecked. Measured with Al alone, in other stacks: +40 mV for each 10¹⁴/cm² (Suarez-Segovia et al., IEEE Electron Device Letters), and +0.12 V for 0.56 nm of its oxide (Zheng et al., IEEE Transactions on Electron Devices, 2022). No measured shift was compared for Tl.", "limits": "There is no silicon channel, gate metal or fixed charge, and the layer was put at the interface by hand. The potentials have no explicit long-range electrostatics. PET-MAD's energies favour large dipoles more than r²SCAN's do, so it probably exaggerates differences between layers. The slab's free faces can set its gap. The melt's height is fixed by an assumed volume for each oxide, which the added thickness mostly repeats.", "note": "This is one small glass. Its step scatters from glass to glass by 0.6 to 1.2 V, depending on the layer, so only the mean of many is a prediction. A state's shares are as the DFT code divides it among the atoms, and another division would give other shares.", "zero_of_the_shifts": "The blank only adds HfO₂ to HfO₂, which should shift nothing, yet its vacuum step lies 0.26 ± 0.05 V from that of the stack with no layer, for an unknown cause. So the zero of these shifts is unsure by about that much, and those from the blank were mostly more negative than the measured ones.", "threshold_shift_of_all_cells_V": {"mean": -1.077, "standard_error": 0.091, "cells": 123, "mean_from_the_stack_with_no_layer": -0.815}, "r2SCAN": {"vacuum_step_hafnia_less_silica_eV": -0.772, "slab_gap_eV": 3.169, "highest_filled_state_shares": {"Si": 0.01, "O": 0.58, "Hf": 0.03, "Tl": 0.38, "Al": 0.0}, "lowest_empty_state_shares": {"Si": 0.01, "O": 0.27, "Hf": 0.08, "Tl": 0.64, "Al": 0.0}, "threshold_shift_V": -0.495, "largest_force_left_eV_per_angstrom": 1.014, "dopants": {"Al": {"effective_coordination_number": 4.5, "oxygen_bond_angstrom": 1.88, "share_of_its_oxygens_on_Si": 0.5, "share_of_its_oxygens_on_Hf": 0.6}, "Tl": {"effective_coordination_number": 2.98, "oxygen_bond_angstrom": 2.561, "share_of_its_oxygens_on_Si": 0.5, "share_of_its_oxygens_on_Hf": 0.61}}, "Si_O_Si_bridges": 45, "oxygens_on_one_Si": 7, "O_O_bonds": 0}, "structure_from_the_learned_potentials": {"cell_angstrom": [10.5, 10.5, 29.0], "elements": "Si O Si O O O O O O Si O O Si O O O Si O O O Si O O O Si O O O O O Si O Si Si Si Si Si Si O O O O O Si Si O O O Si O O Si O Si Si O O Si O Si O O O O Si O O O O O Si O O O O Hf O O O O Hf O O Hf O Hf Hf O O O O O Hf O Hf O Hf O Hf Hf Hf O Hf O Hf O Hf O Hf O O Hf O O Hf O Hf O O O O O O Hf Hf Hf Hf O O O O Hf O O O O O O O O O Hf O O O Tl Al O O Tl O Tl Al Tl Tl O Tl O", "tags": "11010110011110111000000011111010111100011100100100101001100110111001000112222112122212121111211211121212221122211211221112111221122222221111221211111111111111", "positions_angstrom": [[8.905, 2.52, 11.91], [7.68, 8.306, 16.299], [9.562, 9.841, 6.532], [4.731, 0.116, 11.936], [8.583, 8.67, 5.924], [0.592, 5.9, 10.94], [2.26, 0.98, 12.803], [3.155, 3.699, 8.088], [9.185, 4.072, 5.828], [3.615, 5.076, 11.55], [2.664, 10.442, 10.284], [9.702, 0.869, 11.785], [8.197, 8.082, 9.522], [2.905, 9.26, 7.82], [5.515, 8.079, 12.473], [5.858, 3.034, 10.175], [2.776, 9.047, 9.446], [1.441, 1.63, 7.523], [7.373, 2.01, 6.007], [2.531, 6.176, 7.538], [7.741, 3.559, 6.459], [5.068, 5.57, 7.817], [2.299, 7.861, 5.597], [6.284, 1.317, 8.279], [3.118, 0.035, 11.883], [1.259, 3.309, 9.809], [8.618, 9.624, 9.828], [4.933, 4.348, 12.139], [7.845, 7.966, 13.715], [8.574, 0.166, 7.549], [7.095, 8.22, 12.288], [7.752, 3.458, 8.114], [4.035, 7.969, 11.796], [7.066, 2.455, 9.236], [6.146, 3.303, 11.764], [7.761, 9.15, 14.93], [7.122, 0.737, 7.022], [2.515, 6.272, 5.92], [0.587, 4.054, 7.543], [4.037, 8.236, 10.171], [6.046, 2.104, 12.864], [3.585, 5.399, 9.972], [2.121, 0.061, 5.619], [1.067, 1.28, 5.954], [0.221, 7.428, 10.476], [4.037, 5.784, 5.443], [10.129, 0.573, 5.62], [1.488, 8.114, 9.776], [3.575, 5.255, 8.372], [0.416, 9.106, 7.044], [7.661, 3.813, 12.01], [7.108, 8.424, 6.623], [10.113, 8.591, 11.592], [5.492, 5.781, 6.257], [1.964, 9.177, 6.494], [7.474, 7.504, 10.894], [2.929, 8.959, 12.456], [1.657, 3.068, 8.26], [7.347, 8.009, 8.183], [0.888, 4.266, 11.071], [9.548, 7.219, 9.375], [6.373, 9.893, 6.464], [3.526, 6.512, 12.266], [2.278, 4.245, 11.976], [9.158, 9.973, 11.313], [0.985, 2.749, 5.245], [1.237, 5.369, 5.372], [8.194, 2.059, 10.353], [6.233, 7.219, 5.991], [6.572, 4.59, 5.931], [0.334, 4.105, 5.942], [10.191, 3.536, 11.804], [2.42, 9.1, 18.044], [2.307, 8.165, 21.934], [0.544, 3.232, 23.749], [4.056, 7.051, 22.221], [5.801, 5.645, 21.735], [9.245, 1.359, 17.937], [5.678, 6.659, 18.036], [7.56, 0.425, 23.686], [5.792, 0.115, 19.591], [4.052, 3.236, 23.748], [0.55, 0.423, 23.692], [4.049, 1.8, 22.223], [5.742, 3.9, 18.082], [0.556, 7.048, 22.228], [0.557, 2.786, 18.136], [7.548, 3.234, 23.745], [0.444, 4.354, 19.658], [0.298, 9.543, 19.26], [0.554, 1.553, 19.974], [4.03, 4.228, 19.945], [9.298, 4.384, 23.322], [5.635, 1.4, 18.064], [5.835, 5.363, 19.644], [2.294, 0.388, 21.738], [9.287, 0.314, 19.627], [0.558, 7.37, 16.299], [7.532, 2.837, 18.256], [2.298, 4.383, 23.323], [2.244, 0.086, 19.544], [5.8, 2.916, 21.928], [0.738, 7.778, 18.253], [4.048, 5.675, 23.689], [0.546, 1.798, 22.22], [4.062, 8.484, 23.749], [7.359, 7.857, 18.306], [0.89, 6.895, 20.066], [5.801, 4.385, 23.317], [7.555, 8.484, 23.747], [5.806, 8.168, 21.926], [4.057, 7.986, 18.603], [2.34, 3.906, 17.985], [9.299, 5.644, 21.742], [2.252, 5.309, 19.664], [0.36, 2.442, 16.091], [9.309, 9.636, 23.318], [9.309, 8.166, 21.934], [4.052, 1.512, 20.111], [9.296, 3.951, 17.927], [7.506, 1.579, 20.002], [0.56, 8.481, 23.755], [9.24, 6.757, 18.423], [4.032, 2.782, 18.547], [9.152, 1.682, 15.423], [7.551, 1.8, 22.216], [5.808, 9.633, 23.318], [7.668, 4.404, 19.696], [5.631, 9.182, 18.045], [5.803, 0.391, 21.735], [7.547, 5.677, 23.695], [7.556, 7.051, 22.222], [4.052, 0.425, 23.691], [2.297, 2.912, 21.937], [9.304, 0.391, 21.731], [2.292, 5.64, 21.739], [7.194, 6.943, 20.101], [2.412, 1.409, 18.082], [4.071, 6.746, 20.145], [7.712, 9.556, 19.388], [0.55, 5.673, 23.7], [2.307, 9.634, 23.323], [7.565, 2.54, 16.207], [9.298, 2.918, 21.929], [6.477, 10.109, 14.471], [9.264, 5.944, 15.799], [6.143, 0.382, 12.877], [7.551, 9.847, 12.079], [8.84, 2.268, 13.594], [2.456, 5.802, 15.748], [2.515, 6.589, 18.072], [2.618, 2.662, 14.265], [9.309, 5.145, 19.421], [1.118, 9.357, 14.608], [6.545, 4.219, 14.793], [4.025, 9.52, 19.957], [4.572, 0.099, 16.119], [9.036, 10.168, 15.036]]}, "structure_after_r2SCAN": {"cell_angstrom": [10.5, 10.5, 29.0], "elements": "Si O Si O O O O O O Si O O Si O O O Si O O O Si O O O Si O O O O O Si O Si Si Si Si Si Si O O O O O Si Si O O O Si O O Si O Si Si O O Si O Si O O O O Si O O O O O Si O O O O Hf O O O O Hf O O Hf O Hf Hf O O O O O Hf O Hf O Hf O Hf Hf Hf O Hf O Hf O Hf O Hf O O Hf O O Hf O Hf O O O O O O Hf Hf Hf Hf O O O O Hf O O O O O O O O O Hf O O O Tl Al O O Tl O Tl Al Tl Tl O Tl O", "tags": "11010110011110111000000011111010111100011100100100101001100110111001000112222112122212121111211211121212221122211211221112111221122222221111221211111111111111", "positions_angstrom": [[8.833, 2.388, 11.742], [7.022, 8.327, 15.996], [9.562, 9.841, 6.532], [5.109, 0.146, 11.652], [8.583, 8.67, 5.924], [0.557, 5.799, 11.002], [2.674, 1.231, 12.574], [3.155, 3.699, 8.088], [9.185, 4.072, 5.828], [3.554, 5.21, 11.519], [2.815, 10.45, 10.205], [9.806, 0.798, 11.617], [8.298, 8.0, 9.447], [2.905, 9.26, 7.82], [5.537, 7.926, 12.388], [5.857, 3.182, 10.085], [2.811, 9.023, 9.437], [1.441, 1.63, 7.523], [7.373, 2.01, 6.007], [2.531, 6.176, 7.538], [7.741, 3.559, 6.459], [5.068, 5.57, 7.817], [2.299, 7.861, 5.597], [6.284, 1.317, 8.279], [3.48, 0.18, 11.727], [1.215, 3.269, 9.809], [8.849, 9.509, 9.69], [5.088, 4.81, 11.928], [7.818, 7.982, 13.55], [8.574, 0.166, 7.549], [7.081, 8.241, 12.119], [7.752, 3.458, 8.114], [4.04, 7.985, 11.766], [7.01, 2.479, 9.196], [6.116, 3.528, 11.675], [7.593, 9.125, 14.738], [7.122, 0.737, 7.022], [2.515, 6.272, 5.92], [0.587, 4.054, 7.543], [4.053, 8.185, 10.137], [5.628, 2.415, 12.748], [3.453, 5.483, 9.943], [2.121, 0.061, 5.619], [1.067, 1.28, 5.954], [0.262, 7.328, 10.46], [4.037, 5.784, 5.443], [10.129, 0.573, 5.62], [1.523, 8.074, 9.801], [3.575, 5.255, 8.372], [0.416, 9.106, 7.044], [7.722, 3.751, 11.873], [7.108, 8.424, 6.623], [10.147, 8.483, 11.574], [5.492, 5.781, 6.257], [1.964, 9.177, 6.494], [7.507, 7.468, 10.779], [3.175, 9.182, 12.451], [1.657, 3.068, 8.26], [7.347, 8.009, 8.183], [0.884, 4.163, 11.12], [9.616, 7.076, 9.327], [6.373, 9.893, 6.464], [3.259, 6.628, 12.259], [2.323, 4.205, 11.958], [9.244, 9.888, 11.203], [0.985, 2.749, 5.245], [1.237, 5.369, 5.372], [8.12, 1.926, 10.261], [6.233, 7.219, 5.991], [6.572, 4.59, 5.931], [0.334, 4.105, 5.942], [10.205, 3.346, 11.888], [1.325, 8.966, 17.4], [1.228, 8.017, 21.316], [-0.535, 3.083, 23.132], [2.976, 6.903, 21.603], [4.722, 5.496, 21.117], [8.167, 1.218, 17.308], [4.668, 6.524, 17.413], [6.481, 0.276, 23.068], [4.72, -0.03, 18.979], [2.972, 3.087, 23.13], [-0.529, 0.274, 23.074], [2.97, 1.652, 21.605], [4.678, 3.776, 17.469], [-0.524, 6.9, 21.61], [-0.483, 2.731, 17.672], [6.468, 3.086, 23.127], [-0.588, 4.243, 19.169], [-0.794, 9.405, 18.628], [-0.541, 1.406, 19.385], [2.983, 4.079, 19.346], [8.219, 4.236, 22.705], [4.613, 1.283, 17.474], [4.749, 5.231, 19.036], [1.215, 0.24, 21.12], [8.211, 0.158, 19.026], [-0.547, 7.078, 15.707], [6.475, 2.726, 17.715], [1.218, 4.235, 22.705], [1.159, -0.067, 18.901], [4.72, 2.768, 21.31], [-0.361, 7.624, 17.636], [2.969, 5.527, 23.071], [-0.534, 1.65, 21.603], [2.983, 8.335, 23.131], [6.334, 7.718, 17.789], [-0.148, 6.786, 19.444], [4.722, 4.237, 22.699], [6.476, 8.336, 23.129], [4.727, 8.02, 21.308], [2.987, 7.868, 17.946], [1.274, 3.791, 17.455], [8.22, 5.496, 21.124], [1.223, 5.21, 19.054], [-0.681, 2.578, 15.602], [8.23, 9.488, 22.7], [8.23, 8.018, 21.316], [2.979, 1.355, 19.491], [8.243, 3.818, 17.505], [6.458, 1.435, 19.405], [-0.519, 8.332, 23.137], [8.181, 6.578, 17.926], [2.966, 2.634, 17.953], [8.261, 1.511, 15.167], [6.472, 1.652, 21.599], [4.729, 9.485, 22.7], [6.556, 4.264, 19.165], [4.615, 9.035, 17.451], [4.724, 0.243, 21.117], [6.468, 5.528, 23.077], [6.476, 6.903, 21.604], [2.973, 0.276, 23.073], [1.218, 2.764, 21.32], [8.225, 0.242, 21.113], [1.213, 5.492, 21.121], [6.13, 6.782, 19.537], [1.324, 1.294, 17.489], [2.999, 6.622, 19.502], [6.63, 9.412, 18.887], [-0.53, 5.525, 23.082], [1.228, 9.485, 22.705], [6.62, 2.554, 15.666], [8.219, 2.77, 21.311], [6.549, 10.333, 14.228], [8.078, 5.74, 15.257], [6.451, 0.776, 12.645], [7.635, 9.807, 11.868], [8.171, 1.671, 13.122], [1.299, 5.717, 15.069], [1.455, 6.462, 17.424], [2.012, 2.586, 14.116], [8.234, 5.02, 18.99], [0.67, 9.251, 14.246], [5.056, 4.232, 14.846], [2.941, 9.374, 19.303], [4.219, -0.038, 15.291], [8.875, 10.049, 15.086]]}, "run_times": ["melt and quench of 2 cells with the learned potential PET-MAD, 64 runs (158 atoms): 2,006 to 5,754 s each on 4 vCPUs (AMD EPYC, Intel Xeon).", "r²SCAN relaxation, 123 runs (158 atoms): 98 to 1,261 s each on 16 vCPUs (AMD EPYC, Intel Xeon).", "HSE06 single point, 4 runs (158 atoms): 378 to 661 s each on 16 vCPUs (AMD EPYC, Intel Xeon)."]}